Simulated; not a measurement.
{"formula": "Mg4Zr5", "space_group": "I4/mmm", "property": "relaxed structure and formation energy", "method": {"name": "r²SCAN", "program": "dft", "known_error": "On alloys and other crystals with few anions or none in our tests, it missed measured formation enthalpies by 0.05 eV per atom and volumes by 1.5% on average. Its competing phases and elements may have used any of our builds. Put on one zero, their energies agreed within 0.13 meV per atom in nine of ten, but about one magnetic run in fifty ended in another state."}, "notes": ["A learned potential took the relaxation's first steps, and DFT finished it. No distortion of lower symmetry was looked for, except any that an order of spins or orbitals brings, so the crystal may be unstable against one.", "The hull is built from a list of measured and predicted phases of these elements, in the same method. Most of those were relaxed by a learned potential and then loosely by DFT, which in a few left the potential's cell as it was.", "In our tests the cohesive energies of 22 transition metals missed by 0.4 eV per atom on average, and a compound carries its elements' errors in proportion.", "The states at the Fermi level are averaged over about 0.1 eV.", "A label such as Zr1 counts that element's sites, in the structure's order.", "The formation energy is relative to hcp Mg and ω-Zr (lower in r²SCAN than its usual form).", "Our list of phases has no other structure of this formula, so none was compared."], "caution": "Some of these results are doubtful; see the notes after them.", "values": {"formation_energy_eV_per_atom": 0.047, "energy_above_hull_meV_per_atom": 67, "cohesive_energy_eV_per_atom": 3.87, "band_gap_eV": 0.0, "states_at_fermi_level_per_eV_per_atom": 0.76, "unenhanced_sommerfeld_coefficient_mJ_per_K2_per_mol_of_atoms": 1.79, "density_g_per_cm3": 4.52, "volume_Å3_per_atom": 22.58, "magnetic_order": "antiferromagnetic", "kind_of_order_is_decided_in_this_method": true, "net_moment_μB_per_formula_unit": 0.0, "dimensions_of_bonding": 3, "is_polar": false, "nearest_neighbours_Å": {"Zr–Zr": 3.09, "Mg–Mg": 3.12}, "neighbours": {"Mg": "5 Mg (1 at 3.12 and 4 at 3.15 Å) and 7 Zr (5 at 3.19 and 2 at 3.20 Å) [cuboctahedron]", "Zr1": "8 Zr at 3.14 Å and 4 Mg at 3.19 Å [cuboctahedron]", "Zr2": "6 Zr (2 at 3.09, 2 at 3.14 and 2 at 3.25 Å) and 6 Mg (4 at 3.19 and 2 at 3.20 Å) [cuboctahedron]"}, "lowest_mixture_of_other_formulas": [{"formula": "MgZr", "space_group": "P4/nmm", "share_of_atoms": 0.889, "formation_energy_eV_per_atom": -0.023, "structure_is_from": "OQMD"}, {"formula": "Zr", "share_of_atoms": 0.111}], "energy_above_that_mixture_meV_per_atom": 67}, "structure": {"cell": {"a": 9.495, "c": 4.508}, "sites": [["Mg", "8i", 0.3359, 0, 0], ["Zr", "2a", 0, 0, 0], ["Zr", "8h", 0.3374, 0.3374, 0]], "relaxed_in": "r²SCAN", "before_relaxation": {"source": "a calculated one from the Alexandria database", "space_group": "I4/mmm", "cell": {"a": 9.517, "c": 4.464}, "sites": [["Mg", "8i", 0.3358, 0, 0], ["Zr", "2a", 0, 0, 0], ["Zr", "8h", 0.3365, 0.3365, 0]]}}, "notes_on_the_results": {"notes": ["DFT often gives a metal weak moments that the real one lacks, so this one's may not be real."]}, "run_times": {"relaxation_and_ground_state": ["The learned potential PET-MAD, first guess at the structure, which DFT may not use (9 atoms): 10 s on 4 vCPUs (AMD EPYC).", "r²SCAN single point, 9 runs: from 7 s (9 atoms, 160 k-points, light settings) to 58 s (9 atoms, 160 k-points, spin-polarised, light settings) on 4 vCPUs (AMD EPYC), summing to 3.8 min.", "r²SCAN single point, 7 runs (spin-polarised): from 18 s to 49 s (both of those: 18 atoms, 96 k-points, light settings) on 16 vCPUs (AMD EPYC), summing to 3.5 min.", "r²SCAN relaxation (9 atoms, 180 k-points, spin-polarised, 5 steps): 18 s on 16 vCPUs (AMD EPYC).", "r²SCAN single point with band energies (18 atoms, 324 k-points, bands at 84 k-points, spin-polarised): 45 s on 16 vCPUs (AMD EPYC).", "Together these used 88 vCPU-minutes."]}}